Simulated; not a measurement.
{"formula": "SrAl4O7", "space_group": "C2/c", "property": "surface energy and band edges", "of": {"face": "(0 0 1)", "termination": "O, with O at 0.28 Å and O at 0.67 Å beneath it as cut"}, "method": {"name": "r²SCAN on a slab, with HSE06 for the band edges that are marked so", "program": "dft", "known_error": "In our tests on ten faces, ionisation energies were on average 0.4 eV off in HSE06 and 0.8 in r²SCAN, and up to 1.1 and 1.7 too low (MgO), and seven faces' affinities 0.3 and 0.4 eV off on average, and up to 0.9 and 1.2; the surface energy is untested."}, "notes": ["The band edges are the crystal's own, and leave out the face's states in the gap.", "The cut breaks 6.8 Al–O (1.75 to 1.81 Å) and 6.8 Sr–O (2.53 to 2.81 Å) bonds per nm², for the two new faces together.", "The slab is bare and stoichiometric. A learned potential (PET-OMat) chose its cut and starting positions, from which r²SCAN relaxed it, with its middle held. A reconstruction may have been missed.", "The remaining notes are on the crystal's structure and ground state.", "The gap in r²SCAN is typically 20 to 30% too narrow, by our tests."], "values": {"surface_energy_J_per_m2": 1.43, "ionisation_energy_eV": 6.36, "electron_affinity_eV": 1.88, "ionisation_energy_hse06_eV": 7.15, "electron_affinity_hse06_eV": 1.6, "gap_at_face_eV": 4.13, "empty_surface_states_below_conduction_bottom_eV": 0.35, "tensile_surface_stress_averaged_over_directions_N_per_m": 1.2, "outer_atoms_move_out_from_slab_middle_A": {"O": -0.23}}, "structure": {"cell": {"a": 13.058, "b": 9.03, "c": 5.549, "beta": 106.17}, "sites": [["Sr", "4e", 0, 0.1894, 0.25], ["Al", "8f", 0.1214, 0.4402, 0.7654], ["Al", "8f", 0.1686, 0.0867, 0.7941], ["O", "4e", 0, 0.4749, 0.25], ["O", "8f", 0.119, 0.0377, 0.045], ["O", "8f", 0.1249, 0.259, 0.6704], ["O", "8f", 0.1903, 0.445, 0.097]], "relaxed_in": "r²SCAN", "starting_structure": "a measured one from the Crystallography Open Database", "slab": {"atoms": 72, "thickness_A": 16.0, "surface_cell": {"a": 7.94, "b": 7.94, "gamma": 110.7}}}, "ground_state": {"method": "r²SCAN", "program": "dft", "energy_above_hull_meV_per_atom": 12, "magnetic_order": "none"}, "notes_on_the_results": {"notes": ["Relaxing forms new Al–O bonds of 1.84 Å in place of severed ones."]}, "run_times": {"this_property": ["The learned potential PET-OMat, first guess at the structure, which DFT may not use (24 atoms): 11 s on 4 vCPUs (Intel Xeon).", "The learned potential PET-OMat, screening and relaxations of candidate slabs, 3 runs (at most 128 atoms): from 2.5 min (1 face) to 26 min (15 faces) on 16 vCPUs (AMD EPYC), summing to 31 min.", "r²SCAN relaxation in a fixed cell, 6 runs (cell with vacuum): from 44 s (48 atoms, 9 k-points, 6 steps) to 5.0 min (72 atoms, 9 k-points, 9 steps) on 16 vCPUs, summing to 15 min.", "r²SCAN single point, 9 runs (cell with vacuum): from 13 s (48 atoms, 12 k-points) to 42 s (72 atoms, 12 k-points) on 16 vCPUs, summing to 3.9 min.", "r²SCAN single point, 3 runs (24 atoms): from 7 s (45 k-points) to 9 s (48 k-points) on 4 vCPUs (AMD EPYC), summing to 25 s.", "r²SCAN single point with band energies, 3 runs (72 atoms, cell with vacuum): from 84 s (9 k-points, bands at 20 k-points) to 1.9 min (12 k-points, bands at 29 k-points) on 16 vCPUs, summing to 5.2 min.", "r²SCAN single point with band energies, 2 runs (24 atoms, bands at 1 k-point): 7 s (24 k-points) and 8 s (36 k-points) on 4 vCPUs (AMD EPYC).", "HSE06 single point, 4 runs: from 45 s (24 atoms, 24 k-points) to 9.2 min (48 atoms, 4 k-points, cell with vacuum) on 16 vCPUs, summing to 25 min.", "Together these used 21 vCPU-hours.", "These runs were for 3 cuts of its faces together."]}}